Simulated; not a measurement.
{"formula": "Sr4BiNTe", "space_group": "Cmcm", "property": "orbital make-up of the electronic states", "method": {"name": "r²SCAN+rVV10, with Löwdin's projections of the states", "program": "our DFT code", "known_error": "In our tests on 61 crystals, our DFT code and VASP agreed within 0.05 eV on a centre and 1 point on a share nine times in ten, but another choice of orbitals often changes a share by 10 to 60% of itself, and typically moves a centre by 0.1 eV, or by 0.3 for an early metal's d and 0.7 for a metal's p."}, "notes": ["Our DFT code projects the states on free atoms' orbitals, made orthogonal by Löwdin's method, and our own script averages over energy, so counts and shares are approximate.", "A shell's centre is the mean energy of the middle 80% of its filled states, over all its element's atoms, and its marks are the means around their 10% and 90% points. Its count includes its share of the bonds, so a formally empty shell has one too.", "What a shell has below the lowest energy that is counted, as in the 2s bands of N, O and F, is left out, so its count can be short.", "Energies are from the valence-band top, and states are counted down to −12 eV, or −17 for Bi 6s and Te 5s. A shell may have gaps between its marks, so its centre is a mean and needn't be a level. Weight in a distant band can pull a mark far out, and the centre too.", "The shares of the highest filled and the lowest empty state are means over any states that are degenerate with them. Those within 0.3 eV can differ, since a flatter band nearby can outweigh that state.", "The rest of the states lies in shells that aren't named, such as most elements' outer s, or in no orbital, as between the atoms. Most metals' empty p shells aren't projected on, so their neighbours' counts and shares take in part of that weight.", "The empty d shell of Sr is projected on for the shares, and not for the counts.", "The d shell of Sr is wide enough to take in part of the neighbours' states, so its weight in the filled states can be too high.", "These states are calculated without spin–orbit coupling, which would split Bi 6p and Te 5p.", "The remaining notes are on the crystal's structure and ground state.", "Without spin–orbit coupling, the gap in r²SCAN+rVV10 of a compound of Pb, Bi or Po can be far wider than the real one, as it is in PbTe and Bi₂Te₃.", "With spin–orbit coupling a gap in r²SCAN+rVV10 is usually too narrow, so it needn't be nearer the real one than the gap without."], "structure": {"cell": {"a": 7.21, "b": 16.919, "c": 7.213}, "sites": [["Sr", "4c", 0, 0.0905, 0.25], ["Sr", "4c", 0, 0.406, 0.25], ["Sr", "8d", 0.25, 0.25, 0], ["Bi", "4c", 0, 0.8917, 0.25], ["N", "4c", 0, 0.2529, 0.25], ["Te", "4c", 0, 0.609, 0.25]], "relaxed_in": "r²SCAN+rVV10", "starting_structure": "a calculated one from the Alexandria database"}, "values": {"filled_shells": {"Bi 6s": {"electrons_per_atom": 1.8, "centre_eV": -9.93, "lower_mark_eV": -10.0, "upper_mark_eV": -9.9}, "Bi 6p": {"electrons_per_atom": 4.9, "centre_eV": -1.35, "lower_mark_eV": -2.2, "upper_mark_eV": -0.8}, "N 2p": {"electrons_per_atom": 4.9, "centre_eV": -1.26, "lower_mark_eV": -2.0, "upper_mark_eV": -0.5}, "Te 5s": {"electrons_per_atom": 1.8, "centre_eV": -11.39, "lower_mark_eV": -11.5, "upper_mark_eV": -11.3}, "Te 5p": {"electrons_per_atom": 5.3, "centre_eV": -3.1, "lower_mark_eV": -3.5, "upper_mark_eV": -2.1}}, "shares_within_0.3_eV_of_the_valence_band_top_percent": {"N 2p": 67, "Bi 6p": 14, "Sr 4d": 12, "Te 5p": 2, "the rest": 5}, "shares_within_0.3_eV_of_the_conduction_band_bottom_percent": {"Sr 4d": 89, "Bi 6p": 3, "Te 5p": 1, "the rest": 7}, "shares_of_the_highest_filled_state_percent": {"N 2p": 66, "Bi 6p": 22, "Te 5p": 4, "Sr 4d": 3, "the rest": 4}, "shares_of_the_lowest_empty_state_percent": {"Sr 4d": 94, "the rest": 6}}, "ground_state": {"method": "r²SCAN+rVV10", "program": "our DFT code", "energy_above_hull_meV_per_atom": 32, "magnetic_order": "none"}, "run_times": {"this_property": ["Our DFT code, r²SCAN+rVV10 single point with density of states, 2 runs (14 atoms, 100 k-points, 648-point k-mesh for the density of states): 43 to 46 s each on 16 vCPUs (AMD EPYC).", "Of these, the runs added for the analysis of the shells (methods run: r²SCAN+rVV10) used 11 vCPU-minutes.", "Of these, the runs added for the analysis of the band edges (methods run: r²SCAN+rVV10) used 12 vCPU-minutes.", "A calculation may also rest on runs that weren't added for it."]}}